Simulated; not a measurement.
{"formula": "CsSCN", "space_group": "Pnma", "property": "the elastic constants, and the bulk, shear and Young's moduli, in a hybrid", "method": {"name": "small strains in a hybrid, starting from the crystal as relaxed in r²SCAN0", "program": "dft", "run_in": "r²SCAN0", "as_run": ["The DFT code strained the relaxed crystal in r²SCAN0. Its stresses are corrected for a coarse k-mesh by runs of r²SCAN."], "in_general": "The crystal is strained slightly along each independent direction, in the hybrid that relaxed it and its own magnetic order. Each cell's atoms are relaxed on a coarse k-mesh, and r²SCAN's change of stress on a fine one corrects for that, except in a magnetic or correlated insulator, or where a strain nearly closes r²SCAN's gap. The moduli are Hill's means at 0 K. The DFT code relaxes the crystal and each strained cell's atoms, and gives the stresses. Our own scripts combine them and fit the constants."}, "notes": ["The DFT code strained the relaxed crystal in r²SCAN0. Its stresses are corrected for a coarse k-mesh by runs of r²SCAN."], "caution": "Some of these results are doubtful; see the notes after them.", "values": {"bulk_modulus_in_GPa": 14, "shear_modulus_in_GPa": 5, "Young's_modulus_in_GPa": 13}, "structure": {"cell": {"a": 8.046, "b": 6.307, "c": 8.38}, "sites": [["Cs", "4c", 0.1758, 0.25, 0.1077], ["C", "4c", 0.1738, 0.25, 0.5599], ["N", "4c", 0.286, 0.25, 0.4716], ["S", "4c", 0.0203, 0.25, 0.687]], "relaxed_in": "r²SCAN0", "starting_structure": "a calculated one from the Materials Project"}, "notes_on_the_results": {"notes": ["Elastic constants in GPa (atoms relaxed under strains of about 1%, x along a and y in the plane of a and b): C₁₁ = 20.2, C₁₂ = 7.0, C₁₃ = 14.6, C₂₂ = 22.5, C₂₃ = 5.3, C₃₃ = 28.2, C₄₄ = 2.3, C₅₅ = 8.7, C₆₆ = 3.2.", "A polycrystal, by Hill's mean: bulk modulus 13.6 GPa, shear modulus 5.0 GPa, Young's modulus 13.3 GPa, Poisson's ratio 0.34. The crystal is so anisotropic that the mean is only a rough guide, since Reuss's and Voigt's bounds put the shear modulus between 4.2 and 5.8 GPa.", "Held at the hybrid's lattice and not its own, and with its atoms relaxed, r²SCAN gives a bulk modulus of 13.9 GPa and a shear modulus of 5.1 GPa."]}, "run_times": {"this_calculation": ["r²SCAN relaxation in a fixed cell for the elastic constants, 7 runs (16 atoms, 48 k-points, 5 steps): 7 to 19 s each on 16 vCPUs, summing to 81 s.", "r²SCAN0 relaxation in a fixed cell for the elastic constants, 6 runs (16 atoms, 8 k-points): from 11 s to 23 s (both of those: 4 steps) on 16 vCPUs, summing to 95 s.", "r²SCAN single point for the elastic constants, 12 runs (16 atoms): from 6 s (8 k-points) to 18 s (48 k-points) on 4 vCPUs (Intel Xeon), summing to 2.4 min.", "Together these used 56 vCPU-minutes."]}}